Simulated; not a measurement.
{"reaction": "SiH3(SiCl3) → SiH3 + SiCl3", "what": "Loss of SiCl3 from (trichlorosilyl)silane as a radical, in the gas", "ligands": {"SiCl3": "trichlorosilyl"}, "about": "Each species is calculated as one uncharged molecule in vacuum, in its lowest form found, whatever its form in a real solid, liquid or vapour. Molecules are chosen to fill series, and some have never been made.", "series": ["Loss of X from SiH3X as a radical, in the gas", "Loss of SiCl3 from Si(SiCl3)Z3 as a radical, in the gas"], "method": {"program": "The DFT code, in Gaussian basis sets, with all electrons and scalar relativity (X2C).", "structures": "Shapes, conformers and spins were searched with the learned potential OrbMol-v2. The lowest few of each spin were then relaxed in PBE0-D3(BJ), which also gave the harmonic vibrations. That used x2c-TZVPPall on C and H, and the energies' basis on other atoms.", "energies": "Single points on those structures, each with a search for lower electronic states, in x2c-TZVPPall (quadruple zeta from K on) with added diffuse functions, and with no counterpoise correction. Open shells are unrestricted, and so is a singlet where that lowers it. Each species has the spin that is lowest in ωB97M-V, which is the main method. ωB97M(2) is a double hybrid.", "CCSD(T)": "On restricted Hartree–Fock orbitals, in x2c-TZVPPall, plus MP2's change on going to x2c-QZVPPall with added diffuse functions. Hf to Hg instead have cc-pwCVTZ-PP and cc-pwCVQZ-PP, with core potentials. The valence is correlated, with any shells just under it, and the rest is frozen. It isn't extrapolated to a complete basis.", "thermal_terms": "An ideal gas at 1 bar, of rigid rotors with PBE0-D3(BJ)'s unscaled harmonic vibrations. The entropy of modes under about 100 cm⁻¹ is damped by Grimme's formula. Only one conformer counts, so entropies and free energies of floppy molecules are rough. All the methods share these terms, and the spin–orbit shift.", "charges_and_bond_orders": "Intrinsic charges and spin populations come from the DFT code's own form of intrinsic atomic orbitals, and bond orders are Wiberg–Mayer indices in similar orbitals.", "spin_orbit_coupling": "Only degenerate radicals' first-order lowering is counted, from their PBE0 orbitals, or for a free atom from the DFT code's built-in PBE atom."}, "check_against_measurements": "On 36 measured main-group bond enthalpies (nearly all to H, halogens or alkyls, and none of them to Ga or In), ωB97M-V is off by a mean of 10 kJ/mol (3.1%), and passes the marks that were set beforehand. Its changes between like molecules are 18% off, and 40 of the 40 clear ones have the right sign. The other methods' mean errors are PBE0-D3(BJ) 4.7% on 39, r²SCAN-D4 5.4% on 39, ωB97M(2) 3.3%, CCSD(T) 3.3% on 38. Cases that the two ωB97M functionals were probably fitted to don't count for those.", "check_of_the_search": "Of 139 random reactions that were searched again, with 2.5 times the effort and other random starts, 0 of 263 species and 2 of 32 saddles came out over 4 kJ/mol lower. The largest fall in a barrier was 41 kJ/mol (13%). The reaction enthalpies moved by a mean of 0.1 kJ/mol (0.04%). That leaves out 1 whose repeat hadn't ended.", "products_less_reactants": {"enthalpy_at_298_K_kJ_per_mol": {"ωB97M-V": 328.2, "PBE0-D3(BJ)": 312.6, "r²SCAN-D4": 296.7, "ωB97M(2)": 326.7, "CCSD(T)": 323.6}, "agreement": "The 5 values agree on its sign. They span 32 kJ/mol, or 10% of ωB97M-V's.", "its_parts_kJ_per_mol": {"ωB97M-V electronic energy": 337.5, "spin–orbit shift": 0.0, "PBE0-D3(BJ) zero-point energy": -11.6, "heating to 298 K": 2.3}, "PBE0-D3(BJ)_entropy_at_298_K_J_per_mol_K": 164, "ωB97M-V_Gibbs_energy_at_1_bar_kJ_per_mol": {"298 K": 279, "500 K": 245, "700 K": 212}, "D3(BJ)_dispersion's_part_of_PBE0's_value_kJ_per_mol": 10.0}, "the_broken_bond_in_PBE0-D3(BJ)": {"ligand": "SiCl3", "distances_Å": {"Si–Si": 2.329}, "bond_order": 0.91, "relaxed_force_constant_N_per_m": 176, "ligand's_intrinsic_charge_e": -0.03, "ligand's_Bader_charge_e": -0.51, "electronic_energy_to_part_the_unrelaxed_fragments_kJ_per_mol": 321, "their_relaxation_afterwards_kJ_per_mol": {"the rest": 0, "the ligand": -1}}, "ceilings_on_the_rate": {"method": "A rough ceiling, as no path was searched: the equilibrium constant, times the rate at which the two products would rejoin if every collision of hard spheres 5 Å across did so, and at most kT/h. A barrier to rejoining, a change of spin or the need to line up makes the real rate lower, perhaps by powers of ten. It's the forward rate alone, in the high-pressure limit, so a small molecule at a reactor's pressure can be far slower, and a surface far faster. The rates aren't checked against measurements, and an error of 10 kJ/mol changes one 8-fold at 300 °C. The methods share their entropies, whose error can be tenfold too, and isn't in the spread.", "200 °C": {"log10_of_the_rate_per_s": {"ωB97M-V": -17.7, "PBE0-D3(BJ)": -16.0, "r²SCAN-D4": -14.2, "ωB97M(2)": -17.5, "CCSD(T)": -17.2}, "spread_across_methods_in_powers_of_ten": 3.5, "in_ωB97M-V": {"set_by": "the products' parting", "ΔH_kJ_per_mol": 327, "log10_of_the_prefactor_of_exp(−ΔH/RT)_per_s": 18.4}}, "300 °C": {"log10_of_the_rate_per_s": {"ωB97M-V": -11.4, "PBE0-D3(BJ)": -10.0, "r²SCAN-D4": -8.5, "ωB97M(2)": -11.3, "CCSD(T)": -11.0}, "spread_across_methods_in_powers_of_ten": 2.9, "in_ωB97M-V": {"set_by": "the products' parting", "ΔH_kJ_per_mol": 325, "log10_of_the_prefactor_of_exp(−ΔH/RT)_per_s": 18.3}}, "400 °C": {"log10_of_the_rate_per_s": {"ωB97M-V": -7.0, "PBE0-D3(BJ)": -5.8, "r²SCAN-D4": -4.5, "ωB97M(2)": -6.9, "CCSD(T)": -6.6}, "spread_across_methods_in_powers_of_ten": 2.4, "in_ωB97M-V": {"set_by": "the products' parting", "ΔH_kJ_per_mol": 324, "log10_of_the_prefactor_of_exp(−ΔH/RT)_per_s": 18.2}}}, "species": [{"species": "SiH3(SiCl3)", "name": "(trichlorosilyl)silane", "formula": "H3Cl3Si2", "spin": "singlet", "starts_relaxed": {"by the learned potential": 16, "by DFT, until clearly higher": 3}, "in_PBE0-D3(BJ)": {"bonds_to_the_centre": [{"ligand": "H", "count": 3, "distances_Å": {"Si–H": 1.483}, "bond_order": 0.97, "relaxed_force_constant_N_per_m": 286, "ligand's_intrinsic_charge_e": -0.09}, {"ligand": "SiCl3", "count": 1, "distances_Å": {"Si–Si": 2.329}, "bond_order": 0.91, "relaxed_force_constant_N_per_m": 176, "ligand's_intrinsic_charge_e": -0.03}], "angles_degrees": {"H–Si–H": [110, 111], "H–Si–Si": [108, 109]}, "centre's_charge_e": {"intrinsic": 0.29, "Bader": 2.45}, "dipole_moment_D": 1.59, "highest_filled_level_eV": -8.59, "orbital_gap_eV": 7.97, "zero_point_energy_kJ_per_mol": 80.2, "entropy_at_298_K_J_per_mol_K": 373, "strongest_harmonic_infrared_bands_[cm⁻¹,km/mol]": [[561, 104], [594, 218], [860, 210], [929, 77], [2243, 116]], "atoms_Å": "Si 0.000 0.000 0.000; H 0.887 0.892 -0.786; H -1.244 -0.289 -0.754; H -0.318 0.611 1.314; Cl 2.853 -1.690 1.404; Si 1.119 -2.009 0.370; Cl -0.042 -3.296 1.452; Cl 1.591 -2.911 -1.403"}}, {"species": "SiH3", "name": "silyl radical", "formula": "H3Si", "spin": "doublet", "⟨S²⟩_in_ωB97M-V": 0.751, "starts_relaxed": {"by the learned potential": 16, "by DFT, until clearly higher": 3}, "in_PBE0-D3(BJ)": {"bonds_to_the_centre": [{"ligand": "H", "count": 3, "distances_Å": {"Si–H": 1.485}, "bond_order": 0.98, "relaxed_force_constant_N_per_m": 282, "ligand's_intrinsic_charge_e": -0.1}], "angles_degrees": {"H–Si–H": [111]}, "centre's_charge_e": {"intrinsic": 0.3, "Bader": 2.0}, "centre's_intrinsic_spin_population": 1.01, "dipole_moment_D": 0.01, "highest_filled_level_eV": -6.4, "orbital_gap_eV": 3.84, "zero_point_energy_kJ_per_mol": 55.4, "entropy_at_298_K_J_per_mol_K": 217, "strongest_harmonic_infrared_bands_[cm⁻¹,km/mol]": [[746, 54], [925, 114], [2195, 7], [2235, 209]], "atoms_Å": "Si 0.000 0.000 0.000; H 1.078 -0.775 -0.666; H 0.330 1.447 0.047; H -0.283 -0.531 1.358"}}, {"species": "SiCl3", "name": "trichlorosilyl radical", "formula": "Cl3Si", "smiles": "Cl[Si](Cl)Cl", "spin": "doublet", "⟨S²⟩_in_ωB97M-V": 0.752}], "run_times": ["search over shapes, conformers and spins, with the learned potential OrbMol-v2, 3 runs (4 to 8 atoms): 11 to 26 s each on 4 vCPUs (AMD EPYC).", "PBE0-D3(BJ) relaxations and vibrations, in the DFT code, 3 runs (4 to 8 atoms): 10 to 199 s each on 4 vCPUs (AMD EPYC).", "single points in four functionals, with PBE0's charges and bond orders, in the DFT code, 3 runs (4 to 8 atoms): 11 to 50 s each on 4 vCPUs (AMD EPYC).", "CCSD(T) in a triple-zeta basis, and MP2 in a quadruple-zeta one, in the DFT code, 2 runs (4 to 8 atoms): 16 to 29 s each on 8 vCPUs (AMD EPYC).", "CCSD(T) in a triple-zeta basis, and MP2 in a quadruple-zeta one, in the DFT code (4 atoms): 4 s on 4 vCPUs (AMD EPYC).", "PBE0-D3(BJ) single points of the two unrelaxed fragments, in the DFT code (4 atoms): 6 s on 4 vCPUs (AMD EPYC)."]}